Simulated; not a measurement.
{"formula": "Li2Mn(SO4)2", "space_group": "P2_1/c", "property": "magnetic ground state among collinear orders", "method": {"name": "r²SCAN+U (U = 1.7 eV on Mn)", "program": "dft", "known_error": "On oxides and halides with a U in our tests, it told rightly whether a magnet has a net moment or is an antiferromagnet in 158 of 184, missed measured ordered moments by 0.3 μB on average, and gave an order to 10 of 11 that really have none. Its competing phases and elements may have used one too. Put on one zero, their energies agreed within 0.13 meV per atom in nine of ten, but about one magnetic run in fifty ended in another state."}, "notes": ["The moments are spins alone, and a site's is that within a sphere whose radius is about 0.4 of its atom's shortest bond.", "In our tests on oxides of divalent Mn or Ni, the gap in r²SCAN with a U was mostly too narrow, by up to 1.8 eV."], "caution": "Some of these results are doubtful; see the notes after them.", "values": {"magnetic_order": "antiferromagnetic", "kind_of_order_is_decided_in_this_method": true, "net_moment_μB_per_formula_unit": 0.0, "site_moments_μB": {"Mn": [4.26, -4.26]}, "list_of_orders": [{"order": "the ground state's order (spins opposed in none of the Mn–Mn pairs at 4.99 Å and all at 6.07 Å)", "energy_meV_per_magnetic_atom": -2.8}, {"order": "spins opposed in all of the Mn–Mn pairs at 4.99 Å and all at 6.07 Å", "energy_meV_per_magnetic_atom": -2.4}, {"order": "spins opposed in all of the Mn–Mn pairs at 4.99 Å and half at 6.07 Å", "energy_meV_per_magnetic_atom": -1.8}, {"order": "spins opposed in none of the Mn–Mn pairs at 4.99 Å and half at 6.07 Å", "energy_meV_per_magnetic_atom": -1.4}, {"order": "parallel spins", "energy_meV_per_magnetic_atom": 0}]}, "structure": {"cell": {"a": 4.991, "b": 8.321, "c": 8.852, "beta": 121.07}, "sites": [["Li", "4e", 0.0181, 0.1305, 0.6047], ["Mn", "2a", 0, 0, 0], ["S", "4e", 0.3315, 0.6976, 0.2984], ["O", "4e", 0.1768, 0.5857, 0.1494], ["O", "4e", 0.1914, 0.6392, 0.7456], ["O", "4e", 0.2886, 0.6467, 0.4449], ["O", "4e", 0.3295, 0.2037, 0.1372]], "relaxed_in": "r²SCAN+U (U = 1.7 eV on Mn)", "starting_structure": "a calculated one from the Materials Project"}, "ground_state": {"method": "r²SCAN+U", "program": "dft", "energy_above_hull_meV_per_atom": 0}, "notes_on_the_results": {"notes": ["By their coarse meshes of k-points, the list's energies can be several meV off.", "Spins are parallel out to 4.99 Å, and opposed in all of the Mn–Mn pairs at 6.07 Å and in all at 6.25 Å. The spins form alternating (010) layers, 4.2 Å apart.", "This is the lowest state found from six collinear starts. The list's distances and energies, per Mn, are from rougher runs with fewer k-points, on the structure relaxed from parallel spins. With the full k-points, and relaxed only where that promised a gain, this state lies 2.8 meV per Mn below parallel spins. Relaxing this order promised next to no gain, so its structure is the one to which the parallel start relaxed. The list leaves out further states, from −1.2 up."]}}